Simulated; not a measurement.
{"formula": "SrC2", "space_group": "Immm", "property": "spin–orbit splittings at the band edges", "method": {"name": "r²SCAN with spin–orbit coupling", "program": "dft", "known_error": "In our tests on 11 semiconductors with no atom heavier than tellurium, r²SCAN's split-off energies were typically 5% under the measured ones (in Carrier and Wei, arXiv:cond-mat/0403409), while its gaps are usually too narrow, and its spin splittings have had only one test against measurement (Sakano et al., arXiv:1205.3005)."}, "notes": ["The bands, and so the gap, were made self-consistent with spin–orbit coupling, with no atom moved.", "The crystal has an inversion, which with time reversal keeps every level twofold, so no band's spins are split.", "Coordinates of k are in the reciprocal axes of the conventional cell.", "The remaining notes are on the crystal's structure and ground state.", "The gap in r²SCAN is typically 20 to 30% too narrow, by our tests."], "structure": {"cell": {"a": 4.078, "b": 5.068, "c": 5.685}, "sites": [["Sr", "2a", 0, 0, 0], ["C", "4h", 0, 0.1234, 0.5]], "relaxed_in": "r²SCAN", "starting_structure": "a calculated one from the Alexandria database"}, "values": {"r²SCAN_gap_without_the_coupling_eV": 2.92, "r²SCAN_gap_with_the_coupling_eV": 2.92, "valence_top_at": "near k = (0, 0.54, 0.01)", "conduction_bottom_at": "Γ", "valence_spin_splitting_meV": 0, "valence_spin_splitting_coefficient_α_eV_Å": 0, "conduction_spin_splitting_meV": 0, "conduction_spin_splitting_coefficient_α_eV_Å": 0}, "ground_state": {"method": "r²SCAN", "program": "dft", "energy_above_hull_meV_per_atom": 16, "magnetic_order": "none"}, "notes_on_the_results": {"notes": ["Without the coupling, neither edge is a threefold level that lies clear of the other bands, so no split-off energy is given.", "The remaining notes are on the crystal's structure and ground state.", "Another structure of this formula, one from the Materials Project in space group C2/c, lies 9 meV per atom below the crystal."]}, "run_times": {"this_property": ["r²SCAN+SOC single point with band energies (3 atoms, 144 k-points, with a search for the band edges over many further k-points): 8 s on 4 vCPUs (AMD EPYC)."]}}